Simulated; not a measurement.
{"property": "binding energies and charge levels of a defect pair", "host": "β-Ga₂O₃", "formula": "Ga2O3", "space_group": "C2/m", "defect": "C on a site of O next to Li on a site of Ga", "symbol": "C_O–Li_Ga", "method": "The defects' values and the gaps are calculated by DFT, and not measured. The main ones are the hybrid HSE06's, with PBE0's and r²SCAN's beside them where those were obtained. The program is the DFT code (and for some runs version 0.2.0), a plane-wave PAW code, at 420 eV, with one mean-value k-point in each supercell. In every functional the cell is held at r²SCAN's lattice, and the host's sites and the distances between them are r²SCAN's. At each charge r²SCAN relaxed many starts in the small cell (sites, bonds made or broken, spins and random moves), and the best of those in the main cell. HSE06 then relaxed the best few at the charges that might be stable, with further starts where a carrier might settle on one atom. PBE0, whose gap is wider, relaxed HSE06's lowest states again. Charged cells have Kumagai and Oba's correction (Phys. Rev. B 89, 195205), by our own code, with the static permittivity. Band edges are the perfect crystal's in the same functional, a hybrid's from a coarse mesh plus r²SCAN's change to a fine one, and they aren't shifted to the measured gap. As a check of the size, r²SCAN's lowest structures were relaxed again in the large cell. There is no spin–orbit coupling, dispersion term or vibrational energy. Each run's spin is collinear and fixed. Open shells with no net spin were tried only on dangling bonds in a covalent crystal, or where some moments had turned over by themselves. Holes on separate anions were mostly tried only with parallel spins, so their net spin is undecided.", "known_error": "Against 60 measured levels of pairs, most of them in Si and none a deep one in an oxide, this method's HSE06 missed by 0.09 eV on average and by at most 0.42, so close levels or spins may be in the wrong order, and 14 of the 60 came out metastable or at or beyond a band's edge. Against 18 measured binding energies HSE06 missed by 0.21 eV on average and by at most 0.74, nearly always binding too strongly. Other functionals' values weren't checked against measurements. Levels in wide-gap oxides and nitrides are probably less sure, since they move with the share of exact exchange. The large cell moved about 95% of r²SCAN's levels and bindings by 0.09 eV or less, though it tends to move a layered host's further. Searching 61 defects again, with three times the random moves, found a lower state in HSE06 for 5 of them, by 0.2 to 0.5 eV, and at 7 of 183 stable charges.", "definitions": "The two parts are nearest neighbours of their kinds of site, except where an atom has left its site and joins them, and an interstitial lies beside its partner or on an atom beside it. A binding energy is the separate parts' energy less the pair's, so it's positive where they attract. At a fixed charge the parts share it in the cheapest way that their counted states allow, which may leave a hole (h⁺) or an electron (e⁻) to the crystal. At a given Fermi level each has its own stable charge, and electrons come and go at that level. A neutral defect is the lowest of its neutral state and its charged ones with their carriers given to the crystal, at the band's edge or self-trapped. Each charge has the lowest sites, shape and spin that were found for it, so a level may join states on unlike sites. Levels are thermodynamic. Stable charges, structures and unlabelled values are HSE06's. A level at or just beyond an edge is of a localised state, and may lie inside the real gap, above all where HSE06's is too narrow. Another functional's values are for the same charges, from its own valence band, and may lie outside its own gap. They're left out where no such state was obtained in it, or its lowest isn't counted. A state isn't counted if a carrier has over 30% of its weight spread on the far half of the atoms, so shallow, hydrogen-like levels are missing, and such a donor or acceptor shows as charged across the gap. Nor is one in which the host breaks down at an extreme charge, by joining its anions with more holes than the parts bring or by further atoms leaving their sites, though most that have a milder charge's shape do count, as do most pairs with v_O at +2. Such states weren't searched in full. A state's energy is its cell's less the perfect cell's, with its electrons exchanged at the valence band's top and no reservoir for its atoms. Its nearest atoms are in Å from its middle. An atom's moment is the spin in its share of the cell, which can be a neighbour's dangling bond's. A small v is a vacancy.", "notes_with_values_in_HSE06_unless_they_name_another_method": ["Some of these results are doubtful; see the notes after them."], "band_gap_eV": {"HSE06": 4.18, "PBE0": 4.9, "r2SCAN": 3.03}, "binding_energies": {"at_fixed_charge": [{"reaction": "C_O(+4) + Li_Ga(0) → C_O–Li_Ga(+4)", "binding_eV": {"HSE06": 7.1, "PBE0": 7.11, "r2SCAN": 6.77, "r2SCAN_in_the_large_cell": 6.69}}, {"reaction": "C_O(+4) + Li_Ga(-2) → C_O–Li_Ga(+2)", "binding_eV": {"HSE06": 4.55, "PBE0": 4.55, "r2SCAN": 4.6, "r2SCAN_in_the_large_cell": 4.58}}, {"reaction": "C_O(+1) + Li_Ga(-2) → C_O–Li_Ga(-1)", "binding_eV": {"HSE06": 1.43, "PBE0": 1.43, "r2SCAN": 1.37, "r2SCAN_in_the_large_cell": 1.36}}, {"reaction": "C_O(0) + Li_Ga(-2) → C_O–Li_Ga(-2)", "binding_eV": {"HSE06": -0.34, "PBE0": -0.34, "r2SCAN": -0.35, "r2SCAN_in_the_large_cell": -0.32}}], "by_fermi_level_in_HSE06": [{"fermi_level": "the host's own trapped hole's", "reaction": "C_O(+5) + Li_Ga(+1) + 2 e⁻ → C_O–Li_Ga(+4)", "doubt": "Undecided, since in HSE06 it would move by -3.3 eV with the rearranged states that aren't counted.", "binding_eV": {"HSE06": 6.0}}, {"fermi_level": "mid-gap", "reaction": "C_O(+4) + Li_Ga(-2) → C_O–Li_Ga(+4) + 2 e⁻", "binding_eV": {"HSE06": 5.87}}, {"fermi_level": "the conduction band's bottom", "reaction": "C_O(-2) + Li_Ga(-2) → C_O–Li_Ga(-2) + 2 e⁻", "binding_eV": {"HSE06": -1.05}}], "between_neutral_defects_in_HSE06": {"binding_eV": {"HSE06": 3.76}, "with_their_carriers_in_the_crystal": []}}, "stable_charges_in_HSE06": [4, 2, -1, -2], "charge_transition_levels": [{"transition": "(+4/+2)", "above_valence_band_eV": {"HSE06": 2.75, "PBE0": 3.14, "r2SCAN": 1.81, "r2SCAN_in_the_large_cell": 1.78}, "below_conduction_band_in_HSE06_eV": 1.43}, {"transition": "(+2/-1)", "above_valence_band_eV": {"HSE06": 3.47, "PBE0": 3.86, "r2SCAN": 2.5, "r2SCAN_in_the_large_cell": 2.5}, "below_conduction_band_in_HSE06_eV": 0.71}, {"transition": "(-1/-2)", "above_valence_band_eV": {"HSE06": 3.66, "PBE0": 4.05, "r2SCAN": 2.82, "r2SCAN_in_the_large_cell": 2.78}, "below_conduction_band_in_HSE06_eV": 0.52}], "levels_of_metastable_charges_between": [{"transition": "(+4/+3)", "above_valence_band_eV": {"HSE06": 3.25, "r2SCAN": 2.27}, "below_conduction_band_in_HSE06_eV": 0.94}, {"transition": "(+3/+2)", "above_valence_band_eV": {"HSE06": 2.26, "r2SCAN": 1.35}, "below_conduction_band_in_HSE06_eV": 1.93}, {"transition": "(+2/+1)", "above_valence_band_eV": {"HSE06": 3.68, "r2SCAN": 2.68}, "below_conduction_band_in_HSE06_eV": 0.51}, {"transition": "(+1/0)", "above_valence_band_eV": {"HSE06": 3.36, "r2SCAN": 2.39}, "below_conduction_band_in_HSE06_eV": 0.83}, {"transition": "(0/-1)", "above_valence_band_eV": {"HSE06": 3.38, "r2SCAN": 2.42}, "below_conduction_band_in_HSE06_eV": 0.8}], "parts_alone": {"C_O": {"stable_charges_in_HSE06": [5, 4, 0, -1, -2], "charge_transition_levels": [{"transition": "(+5/+4)", "above_valence_band_eV": {"HSE06": 0.52, "PBE0": 0.91, "r2SCAN": -0.32, "r2SCAN_in_the_large_cell": -0.35}, "below_conduction_band_in_HSE06_eV": 3.66}, {"transition": "(+4/0)", "above_valence_band_eV": {"HSE06": 2.3, "PBE0": 2.68, "r2SCAN": 1.34, "r2SCAN_in_the_large_cell": 1.34}, "below_conduction_band_in_HSE06_eV": 1.89}, {"transition": "(0/-1)", "above_valence_band_eV": {"HSE06": 3.69, "PBE0": 4.07, "r2SCAN": 2.6, "r2SCAN_in_the_large_cell": 2.63}, "below_conduction_band_in_HSE06_eV": 0.49}, {"transition": "(-1/-2)", "above_valence_band_eV": {"HSE06": 3.96, "PBE0": 4.36, "r2SCAN": 3.24, "r2SCAN_in_the_large_cell": 3.24}, "below_conduction_band_in_HSE06_eV": 0.22}], "levels_of_metastable_charges_between": [{"transition": "(+4/+3)", "above_valence_band_eV": {"HSE06": 2.46, "PBE0": 2.84, "r2SCAN": 1.39, "r2SCAN_in_the_large_cell": 1.42}, "below_conduction_band_in_HSE06_eV": 1.73}, {"transition": "(+3/+2)", "above_valence_band_eV": {"HSE06": 2.19, "PBE0": 2.58, "r2SCAN": 1.23, "r2SCAN_in_the_large_cell": 1.21}, "below_conduction_band_in_HSE06_eV": 1.99}, {"transition": "(+2/+1)", "above_valence_band_eV": {"HSE06": 2.64, "PBE0": 3.03, "r2SCAN": 1.64, "r2SCAN_in_the_large_cell": 1.64}, "below_conduction_band_in_HSE06_eV": 1.54}, {"transition": "(+1/0)", "above_valence_band_eV": {"HSE06": 1.9, "PBE0": 2.29, "r2SCAN": 1.11, "r2SCAN_in_the_large_cell": 1.1}, "below_conduction_band_in_HSE06_eV": 2.28}]}, "Li_Ga": {"stable_charges_in_HSE06": [1, 0, -1, -2], "charge_transition_levels": [{"transition": "(+1/0)", "above_valence_band_eV": {"HSE06": 1.05, "PBE0": 1.44, "r2SCAN": 0.24, "r2SCAN_in_the_large_cell": 0.26}, "below_conduction_band_in_HSE06_eV": 3.13}, {"transition": "(0/-1)", "above_valence_band_eV": {"HSE06": 1.34, "PBE0": 1.73, "r2SCAN": 0.61, "r2SCAN_in_the_large_cell": 0.62}, "below_conduction_band_in_HSE06_eV": 2.84}, {"transition": "(-1/-2)", "above_valence_band_eV": {"HSE06": 1.61, "PBE0": 2.0, "r2SCAN": 0.84, "r2SCAN_in_the_large_cell": 0.84}, "below_conduction_band_in_HSE06_eV": 2.57}]}}, "states": [{"method": "HSE06", "charge": 4, "stable_for_fermi_levels_eV": [0.0, 2.75], "net_spin_μB": 0, "structure": "One Li lies between the sites, with 4 O at 1.76 to 2.15 Å and 3 Ga at 2.38 to 2.53 Å. One C lies 0.55 Å from a 4-fold site of Ga, with 3 O at 1.28 to 1.29 Å. A 4-fold site of O is empty, 3.00 Å from the Li and 2.41 Å from the C. Those two atoms are 2.50 Å apart.", "energy_eV": {"HSE06": 3887.475}, "of_which_Kumagai_Oba_correction_eV": 1.831, "nearest_atoms": ["Li -0.62 -0.93 -1.22", "C 1.17 0.49 -0.23", "O 0.51 0.51 -1.32", "O 1.54 1.59 0.33", "O 1.47 -0.62 0.34", "O -2.20 -1.01 -0.43", "O 0.38 -2.48 -1.64", "O -1.18 -0.99 -3.29", "Ga -0.73 -1.22 2.99", "Ga -2.73 0.45 0.75", "Ga -0.76 2.10 3.01", "Ga -2.76 -1.06 -2.25", "Ga 0.85 -1.20 -3.08", "O -0.97 0.43 3.92", "Ga 0.81 -2.51 0.15", "O -2.54 -0.98 2.14", "O -2.57 1.87 2.19"], "next_state_found": {"method": "HSE06", "higher_by_eV": {"HSE06": 0.02}, "net_spin_μB": 0, "structure": "One C lies 0.63 Å from a 4-fold site of Ga, with 3 O at 1.26 to 1.29 Å and 1 Li at 2.17 Å. One Li lies between the sites, with 5 O at 1.83 to 2.05 Å, 1 C at 2.17 Å and 1 Ga at 2.19 Å. A 4-fold site of O is empty, 2.38 Å from the C and 2.05 Å from the Li. Those two atoms are 2.17 Å apart. Of the host's other atoms, these have drawn apart: Ga–O from 1.94 to 2.89 Å and O–Ga from 1.94 to 2.91 Å."}}, {"method": "HSE06", "charge": 3, "stable_for_fermi_levels_eV": null, "net_spin_μB": 1, "structure": "One C lies 0.64 Å from a 4-fold site of Ga, with 3 O at 1.26 to 1.29 Å and 1 Li at 2.15 Å. One Li lies between the sites, with 4 O at 1.88 to 1.98 Å, 1 C at 2.15 Å and 1 Ga at 2.31 Å. A 4-fold site of O is empty, 2.44 Å from the C and 1.59 Å from the Li. Those two atoms are 2.15 Å apart. Of the host's other atoms, these have drawn apart: Ga–O from 1.94 to 2.75 Å and O–Ga from 1.94 to 2.75 Å. Its largest moments, in μB, are 0.15 on Li, 0.13 on Ga, 0.12 on Ga and 0.12 on Ga.", "energy_eV": {"HSE06": 3890.721}, "of_which_Kumagai_Oba_correction_eV": 0.987}, {"method": "HSE06", "charge": 2, "stable_for_fermi_levels_eV": [2.75, 3.47], "net_spin_μB": 0, "structure": "One O lies between the sites, with 1 C at 1.29 Å, 1 Ga at 2.01 Å, 2 O at 2.17 to 2.61 Å and 1 Li at 2.29 Å. One C lies between the sites, with 2 O at 1.27 to 1.29 Å, 1 Ga at 2.12 Å and 1 Li at 2.43 Å. One Li lies 0.80 Å from a 6-fold site of Ga, with 4 O at 1.80 to 2.29 Å and 1 C at 2.43 Å. A 3-fold site of O is empty, 1.76 Å from the O, 1.47 Å from the C and 2.48 Å from the Li. A 4-fold site of O is empty, 1.22 Å from the O, 2.36 Å from the C and 2.36 Å from the Li. The two empty sites are 2.84 Å apart. Of the host's other atoms, these have drawn apart: Ga–O from 1.94 to 2.79 Å.", "energy_eV": {"HSE06": 3892.978}, "of_which_Kumagai_Oba_correction_eV": 0.387, "nearest_atoms": ["O 0.71 -0.03 -0.06", "C -0.01 0.28 -1.08", "Li -1.30 0.41 0.96", "O -0.29 1.51 -1.21", "O -2.73 0.41 -0.12", "Ga -0.84 -0.93 -2.61", "O -0.96 2.06 1.80", "O -0.97 -1.24 1.83", "Ga 2.62 0.38 -0.54", "Ga -0.91 -2.79 0.62", "Ga 0.83 2.11 2.56", "Ga 0.83 -1.26 2.57", "O 2.06 0.43 -2.25", "O 0.58 0.43 3.48", "O -3.25 0.42 2.66", "Ga -1.04 1.94 -2.93"]}, {"method": "HSE06", "charge": 1, "stable_for_fermi_levels_eV": null, "net_spin_μB": 1, "structure": "One C lies between the sites, with 2 O at 1.38 Å, 1 Ga at 2.01 Å and 1 Li at 2.11 Å. One Li lies 0.78 Å from a 6-fold site of Ga, with 3 O at 1.78 to 1.92 Å and 1 C at 2.11 Å. A 4-fold site of O is empty, 1.61 Å from the C and 2.41 Å from the Li. Those two atoms are 2.11 Å apart. Its largest moments, in μB, are 0.59 on C and 0.10 on O.", "energy_eV": {"HSE06": 3896.657}, "of_which_Kumagai_Oba_correction_eV": 0.045}, {"method": "HSE06", "charge": 0, "stable_for_fermi_levels_eV": null, "net_spin_μB": 0, "structure": "One O lies between the sites, with 1 C at 1.27 Å and 2 Ga at 1.98 to 2.47 Å. One C lies 0.93 Å from a 3-fold site of O, with 1 O at 1.27 Å and 2 Ga at 1.99 to 2.06 Å. One Li lies on a 6-fold site of Ga, with 5 O at 1.93 to 2.22 Å. A 3-fold site of O is empty, 1.04 Å from the O, 2.22 Å from the C and 2.18 Å from the Li.", "energy_eV": {"HSE06": 3900.013}, "of_which_Kumagai_Oba_correction_eV": 0}, {"method": "HSE06", "charge": -1, "stable_for_fermi_levels_eV": [3.47, 3.66], "net_spin_μB": 1, "structure": "One O lies between the sites, with 1 C at 1.39 Å and 2 Ga at 1.90 to 2.28 Å. One C lies 0.70 Å from a 3-fold site of O, with 1 O at 1.39 Å and 2 Ga at 1.93 to 2.02 Å. One Li lies on a 6-fold site of Ga, with 5 O at 1.94 to 2.21 Å. A 3-fold site of O is empty, 1.10 Å from the O, 2.40 Å from the C and 2.18 Å from the Li. Its largest moments, in μB, are 0.61 on C and 0.15 on O.", "energy_eV": {"HSE06": 3903.395}, "of_which_Kumagai_Oba_correction_eV": 0.236, "nearest_atoms": ["O 0.09 0.66 -0.52", "C 1.37 1.09 -0.90", "Li -0.92 -1.73 1.36", "Ga -1.02 0.02 -1.92", "Ga 2.37 1.50 0.71", "O -2.78 -1.52 0.85", "O -1.04 -3.20 2.69", "O -0.43 -3.15 0.04", "Ga 2.18 -0.08 -2.32", "Ga -0.85 1.61 1.32", "O 1.06 -1.51 1.97", "O -1.03 0.12 2.57", "O -0.58 3.11 0.10", "Ga 2.19 3.06 -2.43"], "next_state_found": {"method": "HSE06", "higher_by_eV": {"HSE06": 0.24}, "net_spin_μB": 1, "structure": "One C lies 0.75 Å from a 3-fold site of O, with 1 O at 1.46 Å, 2 Ga at 1.94 Å and 1 Li at 2.42 Å. One Li lies on a 6-fold site of Ga, with 5 O at 1.95 to 2.32 Å and 1 C at 2.42 Å. Those two atoms are 2.42 Å apart. Its largest moments, in μB, are 0.75 on C."}}, {"method": "HSE06", "charge": -2, "stable_for_fermi_levels_eV": [3.66, 4.18], "net_spin_μB": 0, "structure": "One O lies between the sites, with 1 C at 1.53 Å and 2 Ga at 1.87 to 2.14 Å. One C lies 0.49 Å from a 3-fold site of O, with 1 O at 1.53 Å and 3 Ga at 1.91 to 2.06 Å. One Li lies on a 6-fold site of Ga, with 5 O at 1.94 to 2.20 Å. A 3-fold site of O is empty, 1.19 Å from the O, 2.61 Å from the C and 2.18 Å from the Li.", "energy_eV": {"HSE06": 3907.059}, "of_which_Kumagai_Oba_correction_eV": 0.726, "nearest_atoms": ["O 0.06 0.71 -0.52", "C 1.45 1.19 -0.96", "Li -0.94 -1.81 1.39", "Ga -1.01 -0.02 -1.86", "Ga 2.38 1.39 0.70", "O -2.80 -1.60 0.88", "Ga 2.16 -0.16 -2.23", "O -1.06 -3.27 2.72", "O -0.47 -3.23 0.07", "Ga -0.82 1.52 1.26", "Ga 1.98 2.81 -2.12", "O 1.04 -1.60 2.00", "O -1.04 0.04 2.58", "O -0.63 3.09 0.12"]}, {"method": "HSE06", "charge": -3, "stable_for_fermi_levels_eV": null, "net_spin_μB": 1, "structure": "One C lies on a 4-fold site of O, with 3 Ga at 1.87 to 1.94 Å and 1 Li at 2.42 Å. One Li lies on a 6-fold site of Ga, with 5 O at 1.97 to 2.35 Å and 1 C at 2.42 Å. Those two atoms are 2.42 Å apart. Its largest moments, in μB, are 0.79 on C.", "energy_eV": {"HSE06": 3911.833}, "of_which_Kumagai_Oba_correction_eV": 1.623}], "search": {"charges_tried": [-6, -5, -4, -3, -2, -1, 0, 1, 2, 3, 4, 5, 6], "r2SCAN_relaxations_in_the_small_cell": 737, "r2SCAN_relaxations_in_the_main_cell": 86, "HSE06_relaxations": 34}, "host_crystal": {"lattice": "relaxed in r²SCAN", "primitive_cell_Å": ["0.0000 3.0389 0.0000", "-1.3883 0.0000 5.6397", "6.1273 -1.5195 0.0024"], "atoms_Å": ["Ga 0.7000 0.0000 1.6630", "Ga 4.0390 1.5195 3.9792", "Ga 3.9246 0.0000 1.0480", "Ga 0.8144 1.5195 4.5941", "O 1.1667 0.0000 3.4363", "O 3.5723 1.5195 2.2059", "O 2.0360 0.0000 0.3591", "O 2.7030 1.5195 5.2830", "O 5.0319 0.0000 4.2674", "O -0.2929 1.5195 1.3748"], "static_permittivity_in_r2SCAN_xx_yy_zz": [10.2, 10.4, 12.2], "supercells": {"small": {"atoms": 80, "nearest_image_Å": 9.5}, "main": {"atoms": 170, "nearest_image_Å": 12.6, "matrix": [[-2, -2, -1], [-4, 1, 0], [1, -1, -2]], "k_point": [0.23, -0.188, -0.083]}, "large": {"atoms": 340, "nearest_image_Å": 16.3}}}, "notes_on_the_results": {"notes_with_values_in_HSE06_unless_they_name_another_method": ["C_O–Li_Ga(+4) has rearranged so that the C lies 0.55 Å from a site of Ga, so its binding and levels aren't those of a plain pair on nearest sites.", "C_O–Li_Ga(0) has rearranged so that its parts' sites are 4.75 Å apart, against 1.83 Å for the nearest such sites, so its binding and levels aren't those of a plain pair on nearest sites. One on neighbouring sites was 0.04 eV higher.", "C_O–Li_Ga(-1) has rearranged so that its parts' sites are 4.75 Å apart, against 1.83 Å for the nearest such sites, so its binding and levels aren't those of a plain pair on nearest sites. One on neighbouring sites was 0.24 eV higher.", "C_O–Li_Ga(-2) has rearranged so that its parts' sites are 4.75 Å apart, against 1.83 Å for the nearest such sites, so its binding and levels aren't those of a plain pair on nearest sites.", "C_O(+5) has a charge correction of 3.4 eV, so its energy is less sure.", "C_O(+5) fits a point charge poorly, so its correction may be off by 0.2 eV, by a rough estimate.", "C_O(+6) has a state in which atoms of the host have joined or left their sites, which isn't counted, whether the host or a guest holds the further holes. It would lie under the less positive charges for a Fermi level below 1.61 eV.", "Li_Ga(+1) has another spin within 0.1 eV, so its spin is undecided.", "Li_Ga(+2) has a state in which atoms of the host have joined or left their sites to take the further holes, which isn't counted. It would lie under the less positive charges for a Fermi level below 1.05 eV.", "In HSE06 the host traps a hole by itself, 0.24 eV from the band's edge, so a further one that a defect holds no more than 0.05 eV deeper isn't counted."]}, "run_times": ["search of many r²SCAN relaxations, four at a time, in the small cell, 17 runs (80 atoms): 491 to 2,812 s each on 16 vCPUs (AMD EPYC, Intel Xeon).", "r²SCAN relaxation, in the main cell, 91 runs: 52 to 509 s each on 8 vCPUs (AMD EPYC, Intel Xeon).", "HSE06 band edges, in the primitive cell (10 atoms): 16 s on 32 vCPUs (AMD EPYC).", "r²SCAN band edges, in the primitive cell, 2 runs (10 atoms): 4 to 44 s each on 32 vCPUs (AMD EPYC).", "HSE06 relaxation, in the main cell, 35 runs: 7 to 23 s each on one H100.", "r²SCAN relaxation, in the large cell: 58 s on 32 vCPUs (AMD EPYC).", "r²SCAN relaxation, in the large cell, 4 runs: 7 to 11 s each on one H100.", "PBE0 relaxation, in the main cell, 5 runs: 6 to 9 s each on one H100.", "PBE0 band edges, in the primitive cell (10 atoms): 13 s on 32 vCPUs (AMD EPYC)."]}